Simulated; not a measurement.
{"reaction": "IrCp(CO)(PEt3) → IrCp(PEt3) + CO", "what": "Loss of CO from carbonyl(cyclopentadienyl)(triethylphosphine)iridium as a neutral molecule, in the gas", "ligands": {"Cp": "cyclopentadienyl", "CO": "carbonyl", "PEt3": "triethylphosphine"}, "about": "Each species is calculated as one uncharged molecule in vacuum, in its lowest form found, whatever its form in a real solid, liquid or vapour. Molecules are chosen to fill series, and some have never been made.", "series": ["Loss of CO from MCp(CO)(PEt3) as a neutral molecule, in the gas", "Loss of CO from IrCp(CO)Z (Z neutral) as a neutral molecule, in the gas"], "method": {"program": "The DFT code, in Gaussian basis sets, with all electrons and scalar relativity (X2C).", "structures": "Shapes, conformers and spins were searched with the learned potential OrbMol-v2. The lowest few of each spin were then relaxed in PBE0-D3(BJ), which also gave the harmonic vibrations. That used x2c-TZVPPall on C and H, and the energies' basis on other atoms.", "energies": "Single points on those structures, each with a search for lower electronic states, in x2c-TZVPPall (quadruple zeta from K on) with added diffuse functions, and with no counterpoise correction. Open shells are unrestricted, and so is a singlet where that lowers it. Each species has the spin that is lowest in ωB97M-V, which is the main method. ωB97M(2) is a double hybrid. Its second-order term can fail badly for a partly filled d shell, above all in the first row.", "thermal_terms": "An ideal gas at 1 bar, of rigid rotors with PBE0-D3(BJ)'s unscaled harmonic vibrations. The entropy of modes under about 100 cm⁻¹ is damped by Grimme's formula. Only one conformer counts, so entropies and free energies of floppy molecules are rough. All the methods share these terms, and the spin–orbit shift.", "charges_and_bond_orders": "Intrinsic charges and spin populations come from the DFT code's own form of intrinsic atomic orbitals, and bond orders are Wiberg–Mayer indices in similar orbitals.", "spin_orbit_coupling": "Its shift is that of self-consistent two-component PBE0, in a triple-zeta basis with spin–orbit core potentials on heavy atoms. A light degenerate radical has its first-order lowering instead, and a free F, Cl or Br atom has its hydride's shift plus that lowering (an atom's from the DFT code's built-in PBE atom)."}, "check_against_measurements": "This reaction counts as unchecked, as the check had too few cases like it. On 25 measured binding enthalpies of neutral ligands (mostly CO on transition metals, and amines and ethers on group 13), ωB97M-V is off by a mean of 13 kJ/mol (12%), and misses the marks that were set beforehand.", "check_of_the_search": "Of 139 random reactions that were searched again, with 2.5 times the effort and other random starts, 0 of 263 species and 2 of 32 saddles came out over 4 kJ/mol lower. The largest fall in a barrier was 41 kJ/mol (13%). The reaction enthalpies moved by a mean of 0.1 kJ/mol (0.04%). That leaves out 1 whose repeat hadn't ended.", "doubts": ["Some of these results are doubtful; see the notes after them."], "products_less_reactants": {"enthalpy_at_298_K_kJ_per_mol": {"ωB97M-V": 290.4, "PBE0-D3(BJ)": 321.3, "r²SCAN-D4": 325.8, "ωB97M(2)": 318.3}, "agreement": "The 4 values agree on its sign. They span 35 kJ/mol, or 12% of ωB97M-V's.", "its_parts_kJ_per_mol": {"ωB97M-V electronic energy": 307.8, "spin–orbit shift": -8.4, "PBE0-D3(BJ) zero-point energy": -13.2, "heating to 298 K": 4.2}, "PBE0-D3(BJ)_entropy_at_298_K_J_per_mol_K": 183, "ωB97M-V_Gibbs_energy_at_1_bar_kJ_per_mol": {"298 K": 236, "500 K": 198, "700 K": 161}, "D3(BJ)_dispersion's_part_of_PBE0's_value_kJ_per_mol": 15.3}, "the_broken_bond_in_PBE0-D3(BJ)": {"ligand": "CO", "distances_Å": {"Ir–C": 1.81}, "bond_order": 1.31, "relaxed_force_constant_N_per_m": 502, "ligand's_intrinsic_charge_e": -0.27, "ligand's_Bader_charge_e": -0.32, "electronic_energy_to_part_the_unrelaxed_fragments_kJ_per_mol": 353, "their_relaxation_afterwards_kJ_per_mol": {"the rest": -7, "the ligand": -8}}, "ceilings_on_the_rate": {"method": "A rough ceiling, as no path was searched: the equilibrium constant, times the rate at which the two products would rejoin if every collision of hard spheres 5 Å across did so, and at most kT/h. A barrier to rejoining, a change of spin or the need to line up makes the real rate lower, perhaps by powers of ten. It's the forward rate alone, in the high-pressure limit, so a small molecule at a reactor's pressure can be far slower, and a surface far faster. The rates aren't checked against measurements, and an error of 10 kJ/mol changes one 8-fold at 300 °C. The methods share their entropies, whose error can be tenfold too, and isn't in the spread.", "200 °C": {"log10_of_the_rate_per_s": {"ωB97M-V": -12.5, "PBE0-D3(BJ)": -16.0, "r²SCAN-D4": -16.5, "ωB97M(2)": -15.6}, "spread_across_methods_in_powers_of_ten": 3.9, "in_ωB97M-V": {"set_by": "the products' parting", "ΔH_kJ_per_mol": 290, "log10_of_the_prefactor_of_exp(−ΔH/RT)_per_s": 19.5}}, "300 °C": {"log10_of_the_rate_per_s": {"ωB97M-V": -7.0, "PBE0-D3(BJ)": -9.8, "r²SCAN-D4": -10.2, "ωB97M(2)": -9.5}, "spread_across_methods_in_powers_of_ten": 3.2, "in_ωB97M-V": {"set_by": "the products' parting", "ΔH_kJ_per_mol": 289, "log10_of_the_prefactor_of_exp(−ΔH/RT)_per_s": 19.4}}, "400 °C": {"log10_of_the_rate_per_s": {"ωB97M-V": -3.1, "PBE0-D3(BJ)": -5.5, "r²SCAN-D4": -5.8, "ωB97M(2)": -5.2}, "spread_across_methods_in_powers_of_ten": 2.8, "in_ωB97M-V": {"set_by": "the products' parting", "ΔH_kJ_per_mol": 288, "log10_of_the_prefactor_of_exp(−ΔH/RT)_per_s": 19.3}}}, "species": [{"species": "IrCp(CO)(PEt3)", "name": "carbonyl(cyclopentadienyl)(triethylphosphine)iridium", "formula": "C12H20IrOP", "spin": "singlet", "spins_tried": ["singlet", "triplet"], "starts_relaxed": {"by the learned potential": 46, "by DFT, until clearly higher": 5}, "in_PBE0-D3(BJ)": {"bonds_to_the_centre": [{"ligand": "Cp", "count": 1, "binds": "by 5 of its 5 possible donor atoms", "distances_Å": {"Ir–C": [2.238, 2.28, 2.282, 2.287, 2.288]}, "sum_of_those_bonds'_orders": 1.06, "ligand's_intrinsic_charge_e": -0.48}, {"ligand": "CO", "count": 1, "distances_Å": {"Ir–C": 1.81}, "bond_order": 1.31, "relaxed_force_constant_N_per_m": 502, "ligand's_intrinsic_charge_e": -0.27}, {"ligand": "PEt3", "count": 1, "distances_Å": {"Ir–P": 2.226}, "bond_order": 0.75, "relaxed_force_constant_N_per_m": 269, "ligand's_intrinsic_charge_e": 0.36}], "angles_degrees": {"C–Ir–Cp": [141], "C–Ir–P": [86], "Cp–Ir–P": [133]}, "centre's_charge_e": {"intrinsic": 0.39, "Bader": 0.23}, "dipole_moment_D": 4.01, "highest_filled_level_eV": -5.05, "orbital_gap_eV": 4.69, "zero_point_energy_kJ_per_mol": 773.0, "entropy_at_298_K_J_per_mol_K": 580, "strongest_harmonic_infrared_bands_[cm⁻¹,km/mol]": [[742, 67], [810, 85], [2026, 898], [3047, 74], [3122, 72]], "atoms_Å": "Ir 0.000 0.000 0.000; C 0.064 -1.703 1.515; C 1.058 -0.736 1.883; C 0.402 0.473 2.202; C -0.996 0.269 1.986; C -1.206 -1.092 1.608; H 0.252 -2.730 1.247; H 2.120 -0.913 1.938; H 0.870 1.386 2.530; H -1.769 1.004 2.143; H -2.157 -1.560 1.412; C -0.706 1.184 -1.173; O -1.134 1.929 -1.953; C 3.299 -2.578 -2.345; C 2.382 -2.061 -1.250; P 1.271 -0.672 -1.699; C 2.393 0.583 -2.419; C 3.376 1.149 -1.409; C 0.391 -1.267 -3.190; C -0.519 -2.450 -2.910; H 3.980 -1.804 -2.703; H 3.910 -3.403 -1.974; H 2.737 -2.950 -3.203; H 2.958 -1.718 -0.389; H 1.731 -2.856 -0.879; H 2.907 0.155 -3.284; H 1.738 1.373 -2.796; H 3.949 1.971 -1.841; H 2.842 1.521 -0.533; H 4.087 0.391 -1.073; H 1.120 -1.497 -3.971; H -0.193 -0.412 -3.541; H -1.111 -2.703 -3.791; H -1.200 -2.215 -2.090; H 0.051 -3.338 -2.630"}}, {"species": "IrCp(PEt3)", "name": "(cyclopentadienyl)(triethylphosphine)iridium", "formula": "C11H20IrP", "spin": "triplet", "⟨S²⟩_in_ωB97M-V": 2.006, "spins_tried": ["singlet", "triplet"], "electronic_energies_of_other_low_spins_over_this_one_kJ_per_mol": {"broken-symmetry singlet (a mixture of spins, with ⟨S²⟩ = 0.82 in ωB97M-V)": {"ωB97M-V": 19.5, "PBE0-D3(BJ)": 18.9, "r²SCAN-D4": 18.4, "ωB97M(2)": 17.6}}, "starts_relaxed": {"by the learned potential": 126, "by DFT, until clearly higher": 5}, "in_PBE0-D3(BJ)": {"bonds_to_the_centre": [{"ligand": "Cp", "count": 1, "binds": "by 5 of its 5 possible donor atoms", "distances_Å": {"Ir–C": [2.223, 2.229, 2.235, 2.253, 2.256]}, "sum_of_those_bonds'_orders": 1.61, "ligand's_intrinsic_charge_e": -0.45}, {"ligand": "PEt3", "count": 1, "distances_Å": {"Ir–P": 2.228}, "bond_order": 0.81, "relaxed_force_constant_N_per_m": 243, "ligand's_intrinsic_charge_e": 0.24}], "angles_degrees": {"Cp–Ir–P": [141]}, "centre's_charge_e": {"intrinsic": 0.21, "Bader": 0.01}, "centre's_intrinsic_spin_population": 1.4, "dipole_moment_D": 2.48, "highest_filled_level_eV": -4.6, "orbital_gap_eV": 3.02, "zero_point_energy_kJ_per_mol": 746.4, "entropy_at_298_K_J_per_mol_K": 566, "strongest_harmonic_infrared_bands_[cm⁻¹,km/mol]": [[773, 96], [809, 90], [3044, 94], [3049, 68], [3124, 88]], "atoms_Å": "Ir 0.000 0.000 0.000; C 1.839 0.710 1.027; C 2.124 0.592 -0.364; C 1.988 -0.776 -0.732; C 1.617 -1.507 0.434; C 1.521 -0.592 1.519; H 1.884 1.616 1.610; H 2.404 1.397 -1.024; H 2.154 -1.188 -1.714; H 1.452 -2.572 0.488; H 1.275 -0.843 2.538; C -0.793 -0.806 -3.622; C -2.015 -0.536 -2.762; P -1.763 -0.940 -0.985; C -1.751 -2.777 -1.023; C -1.759 -3.412 0.357; C -3.428 -0.585 -0.294; C -3.746 0.900 -0.226; H -0.534 -1.867 -3.635; H -0.967 -0.497 -4.655; H 0.068 -0.258 -3.236; H -2.885 -1.097 -3.119; H -2.273 0.524 -2.803; H -0.843 -3.059 -1.563; H -2.602 -3.118 -1.620; H -0.965 -2.992 0.977; H -1.612 -4.492 0.292; H -2.705 -3.240 0.872; H -4.173 -1.125 -0.888; H -3.439 -1.014 0.710; H -4.706 1.070 0.264; H -2.974 1.430 0.335; H -3.800 1.348 -1.219"}}, {"species": "CO", "name": "carbon monoxide", "formula": "CO", "smiles": "[C-]#[O+]", "spin": "singlet"}], "notes_on_the_results": {"doubts": ["In PBE0-D3(BJ), IrCp(PEt3) has a rearranged form, with 1 C–H bond broken, that is about 120 kJ/mol lower. The values are for the intact form."]}, "run_times": ["search over shapes, conformers and spins, with the learned potential OrbMol-v2, 3 runs (2 to 35 atoms): 11 to 880 s each on 4 vCPUs (AMD EPYC, Intel Xeon).", "PBE0-D3(BJ) relaxations and vibrations, in the DFT code, 2 runs (33 to 35 atoms): 1,446 to 3,307 s each on 16 vCPUs (AMD EPYC).", "single points in four functionals, with PBE0's charges and bond orders, in the DFT code, 3 runs (33 to 35 atoms): 360 to 728 s each on 16 vCPUs (AMD EPYC).", "PBE0-D3(BJ) relaxations and vibrations, in the DFT code (2 atoms): 6 s on 4 vCPUs (AMD EPYC).", "single points in four functionals, with PBE0's charges and bond orders, in the DFT code (2 atoms): 9 s on 4 vCPUs (AMD EPYC).", "PBE0 single points without and with spin–orbit coupling, in the DFT code, 2 runs (33 to 35 atoms): 34 to 281 s each on 16 vCPUs (AMD EPYC).", "PBE0 single points without and with spin–orbit coupling, in the DFT code (2 atoms): 3 s on 4 vCPUs (AMD EPYC).", "PBE0-D3(BJ) single points of the two unrelaxed fragments, in the DFT code (33 atoms): 31 s on 16 vCPUs (Intel Xeon)."]}